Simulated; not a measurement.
{"subject": "Segregation of W in place of Al to the Σ3 (111)[1-10] symmetric tilt boundary of RhAl (CsCl type)", "series": ["Guests in place of Al at the Σ3 (111)[1-10] symmetric tilt boundary of RhAl (CsCl type), in which the guest changes", "W in place of Al at the grain boundaries of RhAl (CsCl type), in which the boundary changes"], "method": "Plane-wave PAW r²SCAN, at a cutoff of 450 eV, with no spin–orbit coupling, zero-point energy or entropy. The periodic cell has 112 sites and one guest for every 0.61 nm² of the boundary, 8.4 Å from its images. Its size is fixed, and its second boundary, whose atoms are held, is 12.4 Å away. The learned potential PET-MAD proposed forms at the boundary from 24 starts. r²SCAN relaxed 2 of those forms, mostly the likeliest to be lowest. The perfect crystal, in a cell of 128 sites, was searched likewise. Throughout, the perfect crystal included, the guest replaces one Al atom. It may prefer another sort of site, which isn't compared here. A guest beside a vacancy wasn't tried, and a large one may lie lower there. Relaxations ran to 0.015 eV/Å, looser than the program's default, on 6 k-points with a Gaussian smearing of 0.25 eV. Each energy is a single point on 39 k-points, at a smearing of 0.15 eV, with a search for lower electronic states, extrapolated to no smearing. In those the program solves a few k-points and interpolates to the rest, which isn't its default, and the search's trials take a coarser mesh. The other cells' meshes are about as dense. The other methods are such single points on r²SCAN's lowest structures, scaled to their own volume of RhAl: PBEsol (360 eV, lengths × 0.9977) and RPBE (360 eV, lengths × 1.0142). Neighbours are an element's atoms up to 1.25 times as far as its nearest. A Bader charge is left out where the program warned that the basins are ill-defined. A segregation energy is a form's energy less that of the guest's lowest form in the perfect crystal, so a negative one means that the boundary binds it. Whether the guest would dissolve or precipitate isn't tested.", "known_errors": "In our tests on 6 cases in conducting compounds, twice the area moved the lowest segregation energy by 0.03 eV on average (3% of the mean size, and at most 0.05 eV), and the change in the work of separation by 0.02 eV on average (2% of the mean size, and at most 0.03 eV). Harder searches on other potentials found a form over 0.05 eV lower, in the bulk or at the boundary, in 1 of 20 random cases, and on the faces in 1 of 20. The wider cells were of NiAl, RuAl and TiN, the searches were in those, ZrN and TaN, and neither had a silicide or an antisite.", "lab_check": "Too few measurements could be compared to pass or fail our segregation energies in conducting compounds. Against the only one, a loosely measured free energy in NiAl, r²SCAN bound the guest too strongly, by 438% of the measured size.", "clean_boundary": {"method": "r²SCAN", "crystal": "CsCl type", "sigma": 3, "disorientation_deg": 60.0, "energy_J_m2": 1.667, "excess_volume_A": 0.4, "work_of_separation_J_m2": 3.26, "roomiest_hole_radius_A": 2.08, "roomiest_hole_radius_in_the_bulk_A": 1.67, "repeat_in_coincidence_cells": 1, "found_by": "A search of 989 trials on interatomic potentials, ranked by the learned PET-MAD, varied the grains' slide, the boundary's number of atoms and its repeat, at the crystal's composition. r²SCAN relaxed the lowest candidates, and this is the lowest of those that ended soundly, or the simplest that ties with it."}, "in_the_perfect_crystal": [{"form": "in place of Al", "r²SCAN": {"site_without_the_guest": {"neighbours": "8 Rh at a mean 2.58 Å and 6 Al at a mean 2.98 Å", "Voronoi_volume_A3": 13.2}, "guest_to_neighbours_A": {"Rh": [2.59, 2.59, 2.59, 2.59, 2.59, 2.59, 2.59, 2.59], "Al": [3.01, 3.01, 3.01, 3.01, 3.01, 3.01]}, "guest_Voronoi_volume_A3": 13.5, "largest_move_of_the_host_A": 0.03, "guest_Bader_charge_e": 0.99}}], "at_the_boundary": [{"form": "in place of Al, 1.2 Å from the plane (the roomiest site)", "such_places_per_nm2": 13.02, "r²SCAN": {"site_without_the_guest": {"neighbours": "4 Al at a mean 2.75 Å and 7 Rh at a mean 2.60 Å", "Voronoi_volume_A3": 13.6}, "guest_to_neighbours_A": {"Al": [2.45, 2.96, 2.96, 2.96], "Rh": [2.56, 2.56, 2.56, 2.58, 2.66, 2.66, 2.67]}, "guest_Voronoi_volume_A3": 14.0, "largest_move_of_the_host_A": 0.13, "segregation_energy_eV": -0.53}}, {"form": "in place of Al, 2.7 Å from the plane (the tightest site)", "such_places_per_nm2": 13.02, "r²SCAN": {"site_without_the_guest": {"neighbours": "8 Rh at a mean 2.61 Å and 6 Al at a mean 2.93 Å", "Voronoi_volume_A3": 13.3}, "guest_to_neighbours_A": {"Rh": [2.54, 2.54, 2.54, 2.64, 2.64, 2.64, 2.64, 2.69], "Al": [2.88, 2.88, 2.89, 3.07, 3.07, 3.07]}, "guest_Voronoi_volume_A3": 13.5, "largest_move_of_the_host_A": 0.07, "segregation_energy_eV": -0.52}}], "lowest_form": {"segregation_energy_eV": {"r²SCAN": -0.53, "PBEsol": -0.46, "RPBE": -0.44}, "agreement": "The methods agree on the sign. In r²SCAN, PBEsol and RPBE the boundary binds the guest. They span 0.09 eV, or 17% of the largest."}, "cohesion": {"method": "The cell is parted at a weak cut, though not the weakest, by 13 Å of vacuum, with a dipole correction, and relaxed. The change in the work of separation is the guest's energy on the faces less that in its lowest form at the boundary (Rice and Wang's measure), so a positive one strengthens it and a negative one embrittles it. This is ideal brittle parting, with no plasticity, and it matters only as far as the guest gathers there. r²SCAN relaxed 3 of the potential's forms on the faces.", "lab_check": "Too few measurements could be compared to pass or fail our changes to cohesion in conducting compounds. r²SCAN had the right sign for 0 of 2 guests that mechanical tests find to strengthen NiAl's boundaries, or for 2 of 2 with the guest left where the cut finds it. No other compound was checked.", "doubts": ["Some of these results are doubtful; see the notes after them."], "with_the_guest_in_its_lowest_form_on_or_just_under_either_face": {"form": "in place of Al, 1.4 Å beneath the outermost plane of a face that ends in Al", "r²SCAN": {"site_without_the_guest": {"neighbours": "7 Rh at a mean 2.61 Å and 6 Al at a mean 2.96 Å", "Voronoi_volume_A3": 14.9}, "guest_to_neighbours_A": {"Rh": [2.51, 2.51, 2.51, 2.71, 2.71, 2.71, 2.81], "Al": [2.84, 2.84, 2.85, 3.15, 3.15, 3.15]}, "guest_Voronoi_volume_A3": 15.7, "largest_move_of_the_host_A": 0.07, "guest_Bader_charge_e": 0.78, "change_in_work_function_eV": -0.36, "segregation_energy_eV": -1.95}, "change_in_work_of_separation_eV_per_guest": {"r²SCAN": -1.42, "PBEsol": -1.36, "RPBE": -1.22}, "at_this_coverage": {"r²SCAN": {"J_m2": -0.37, "percent_of_the_clean_work": -11.4}}, "agreement": "The methods agree on the sign. In r²SCAN, PBEsol and RPBE it lowers the work of this parting, which may not be the easiest. They span 0.20 eV, or 14% of the largest."}, "with_the_guest_left_where_that_cut_finds_it": {"form": "in place of Al, 0.7 Å beneath the outermost plane of a face that ends in Rh, though open to the vacuum", "r²SCAN": {"site_without_the_guest": {"neighbours": "7 Rh at a mean 2.57 Å and 3 Al at a mean 3.00 Å"}, "guest_to_neighbours_A": {"Rh": [2.42, 2.42, 2.42, 2.62, 2.62, 2.62, 2.63], "Al": [3.01, 3.01, 3.01]}, "largest_move_of_the_host_A": 0.12, "guest_Bader_charge_e": 1.04, "change_in_work_function_eV": -0.04, "segregation_energy_eV": -1.48}, "change_in_work_of_separation_eV_per_guest": {"r²SCAN": -0.95, "PBEsol": -0.99, "RPBE": -0.85}, "at_this_coverage": {"r²SCAN": {"J_m2": -0.25, "percent_of_the_clean_work": -7.6}}, "agreement": "The methods agree on the sign. In r²SCAN, PBEsol and RPBE it lowers the work of this parting, which isn't the easiest. They span 0.14 eV, or 14% of the largest."}, "notes_on_the_results": {"doubts": ["So its faces are metastable, and the value of a guest that disturbs them is unsure by up to about 0.3 eV."]}}, "structure": {"about": "The lowest form at the boundary, relaxed in r²SCAN, in Å, from the guest outwards. The boundary is normal to z.", "cell": [[8.425, 0.0, 0.0], [4.212, 7.296, 0.0], [0.0, 0.0, 24.867]], "atoms": "W 0.00 0.00 0.00; Al 0.00 0.00 2.45; Rh 0.00 -2.42 -0.84; Rh -2.10 1.21 -0.84; Rh 2.10 1.21 -0.84; Rh 0.00 0.00 -2.58; Rh -2.12 -1.22 1.06; Rh 2.12 -1.22 1.06; Rh 0.00 2.45 1.06; Al -2.12 -1.23 -1.65; Al 2.13 -1.23 -1.65; Al 0.00 2.46 -1.65; Rh 0.00 -2.43 3.04; Rh -2.11 1.22 3.04; Rh 2.11 1.22 3.04; Al 0.00 -2.43 -3.40; Al -2.10 1.22 -3.40; Al 2.11 1.22 -3.40; Al 4.21 0.01 -0.13; Al 2.11 3.64 -0.13; Al -2.11 -1.22 3.83; Al 2.12 -1.22 3.83; Al 0.00 2.44 3.83; Al -2.11 -3.65 2.33; Al -4.21 0.00 2.33; Rh 0.00 0.00 4.83; Rh -2.10 -1.21 -4.27; Rh 2.11 -1.21 -4.27; Rh 0.00 2.43 -4.27; Rh -4.21 -2.43 -0.83; Rh 4.21 0.01 -2.59; Rh 2.11 3.65 -2.59; Rh 4.21 2.43 1.08; Al 0.00 0.00 -5.13; Al 4.21 2.43 -1.64; Rh -4.21 -2.43 3.07; Al -4.21 -2.43 -3.39; Al 0.00 -2.43 5.59; Al -2.11 1.22 5.59; Al 2.11 1.22 5.59; Al 4.21 2.43 3.82; Rh 4.21 0.01 4.79; Rh 2.11 3.65 4.79; Rh 0.00 -2.43 -5.98; Rh -2.11 1.22 -5.98; Rh 2.11 1.22 -5.98; Rh 4.21 2.43 -4.27; Al -2.10 -3.64 -5.13; Al 2.11 -3.65 -5.13; Al 4.21 0.00 -5.13; Rh -2.11 -1.21 6.48; Rh 2.11 -1.21 6.48; Rh 0.00 2.44 6.48; Al -2.11 -1.21 -6.86; Al 2.11 -1.21 -6.86; Al 0.00 2.44 -6.86; Al 6.31 3.64 -0.13; Al 0.00 0.00 7.34; Al -4.21 -2.43 5.60; Al -6.31 -3.65 2.33; Rh 0.00 0.01 -7.66; Rh -4.21 -2.43 -5.98; Rh 6.31 3.65 -2.59; Rh 4.21 2.43 6.47; Al 4.21 2.44 -6.87; Al -2.11 -3.65 7.33; Al 2.11 -3.64 7.33; Al 4.21 0.00 7.33; Rh 0.00 -2.43 8.18; Rh -2.11 1.22 8.18; Rh 2.11 1.22 8.18; Rh 6.32 3.65 4.79; Rh -2.11 -3.64 -7.66; Rh 2.11 -3.64 -7.66; Rh 4.21 0.00 -7.66; Al 0.00 -2.43 -8.63; Al -2.11 1.22 -8.63; Al 2.11 1.22 -8.63; Al -2.11 -1.21 9.06; Al 2.11 -1.21 9.06; Al 0.00 2.44 9.06; Rh -4.21 -2.43 8.19; Rh -2.10 -1.21 -9.40; Rh 2.11 -1.21 -9.40; Rh 0.00 2.44 -9.40; Rh 0.00 0.01 9.86; Al -4.21 -2.43 -8.63; Al 0.00 0.01 -10.11; Al 4.21 2.44 9.06; Rh 4.21 2.44 -9.40; Rh -2.11 -3.64 9.86; Rh 2.11 -3.64 9.86; Rh 4.21 0.01 9.86; Al -2.11 -3.64 -10.11; Al 2.11 -3.64 -10.11; Al 4.21 0.01 -10.11; Al 0.00 -2.43 10.83; Al 2.11 1.22 10.83; Al -2.11 1.22 10.83; Rh 0.00 -2.43 -11.33; Rh -2.11 1.22 -11.33; Rh 2.11 1.22 -11.33; Rh -2.10 -1.21 11.60; Rh 2.11 -1.21 11.60; Rh 0.00 2.44 11.60; Al -4.21 -2.43 10.83; Al 0.00 0.01 12.31; Rh -4.21 -2.43 -11.33; Rh 4.21 2.44 11.60; Al -2.11 -3.64 12.31; Al 2.11 -3.64 12.31; Al 4.21 0.01 12.31"}, "run_times": ["relaxations with the learned potential PET-MAD, which propose the guest's sites, 3 runs (112 to 128 atoms): 48 to 107 s each on 16 vCPUs (AMD EPYC).", "r²SCAN relaxation, 11 runs (112 to 128 atoms): 104 to 423 s each on 8 vCPUs (AMD EPYC, Intel Xeon).", "r²SCAN single point, with a search for lower electronic states, in the DFT code, 3 runs (112 to 128 atoms): 32 to 46 s each on one H100.", "r²SCAN single point, with a search for lower electronic states, in the DFT code (128 atoms): 507 s on 16 vCPUs (Intel Xeon).", "PBEsol stresses of the perfect crystal, for its lattice, in the DFT code (2 atoms): 10 s on 16 vCPUs (AMD EPYC).", "PBEsol single point, with a search for lower electronic states, in the DFT code, 2 runs (128 atoms): 18 to 21 s each on one H100.", "RPBE stresses of the perfect crystal, for its lattice, in the DFT code (2 atoms): 8 s on 16 vCPUs (AMD EPYC).", "RPBE single point, with a search for lower electronic states, in the DFT code (128 atoms): 20 s on one H100.", "RPBE single point, with a search for lower electronic states, in the DFT code (128 atoms): 17 s on one H200.", "r²SCAN single point, with a search for lower electronic states, in the DFT code, 3 runs (112 atoms): 462 to 775 s each on 8 vCPUs (AMD EPYC, Intel Xeon).", "PBEsol single point, with a search for lower electronic states, in the DFT code, 5 runs (112 atoms): 294 to 638 s each on 8 vCPUs (AMD EPYC, Intel Xeon).", "RPBE single point, with a search for lower electronic states, in the DFT code, 5 runs (112 atoms): 320 to 675 s each on 8 vCPUs (AMD EPYC, Intel Xeon).", "r²SCAN single point, with a search for lower electronic states, in the DFT code (112 atoms): 47 s on one H200."]}